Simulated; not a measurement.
{"formula": "Na3Np2NbN6", "space_group": "P-1", "property": "band gap", "method": {"name": "HSE06, without phonons or spin–orbit coupling", "program": "dft", "known_error": "We have no test on such magnets, and in our tests on four magnetic dioxides of actinides HSE06 missed the measured gap by 0.3 eV on average."}, "notes": ["Whether the gap is direct is judged in the zone of the magnetic cell, which is twice as large as the crystal's primitive cell and folds its bands.", "Spin–orbit coupling, which is left out, splits a partly filled f shell, and may change this gap markedly.", "The remaining notes are on the crystal's structure and ground state.", "A partly filled 5f shell has several states in r²SCAN, and a calculation can end in one that is up to 0.1 eV per atom above the lowest, with another gap and another ranking of the magnetic orders. An order of the 5f electrons can distort a crystal far more here than it really does: in our tests it strained a cubic one by 3.5%.", "The ground state's moments on neptunium are the spins alone, without the orbital moments that spin–orbit coupling brings. The real moments on neptunium, and their order, may be quite different, or they may vanish.", "r²SCAN puts the filled 5f levels of neptunium too high and the empty ones too low, so the real gap may be much wider than r²SCAN's.", "r²SCAN can choose the wrong magnetic order, or give one to a crystal that really has none."], "caution": "The crystal's structure or ground state is in some doubt; see the notes after the results.", "structure": {"cell": {"a": 5.848, "b": 6.82, "c": 9.009, "alpha": 77.61, "beta": 78.4, "gamma": 72.49}, "sites": [["Na", "2i", 0.2402, 0.4214, 0.078], ["Na", "2i", 0.2498, 0.7432, 0.7543], ["Na", "2i", 0.2558, 0.0849, 0.4143], ["Np", "2i", 0.2468, 0.5854, 0.4152], ["Np", "2i", 0.2539, 0.9198, 0.0811], ["Nb", "2i", 0.2533, 0.2398, 0.739], ["N", "2i", 0.0029, 0.1202, 0.6848], ["N", "2i", 0.0251, 0.5282, 0.6587], ["N", "2i", 0.0318, 0.2019, 0.9826], ["N", "2i", 0.47, 0.2788, 0.5324], ["N", "2i", 0.479, 0.6381, 0.1783], ["N", "2i", 0.4789, 0.9545, 0.85]], "relaxed_in": "r²SCAN", "starting_structure": "a calculated one from the Alexandria database"}, "values": {"band_gap_eV": 1.0, "gap_type": "indirect, but nearly direct", "least_direct_gap_eV": 1.03, "band_gap_with_spin_orbit_eV": null}, "ground_state": {"method": "r²SCAN", "program": "dft", "energy_above_hull_meV_per_atom": 9, "band_gap_eV": 0.52, "band_gap_with_spin_orbit_eV": 0.41, "magnetic_order": "antiferromagnetic"}, "notes_on_the_results": {"notes": ["HSE06 with spin–orbit coupling isn't set up here for magnets. The change that the coupling makes in r²SCAN would leave a gap of 0.88 eV, but what it does to this partly filled shell there needn't hold in HSE06.", "The remaining notes are on the crystal's structure and ground state.", "The crystal's relaxation began in space group C2/m with 12 atoms in the primitive cell, and didn't keep that symmetry.", "Against the structure on which the magnetic orders were first compared, the lowest one's relaxation strains the crystal by up to 1.8% and shifts atoms by up to 0.13 Å.", "The ground state's band edges weren't searched for again with spin–orbit coupling, so its gap with that may be too wide."]}, "run_times": {"this_property": ["HSE06 single point with band energies, 2 runs (48 atoms, 12 k-points, bands at 7 k-points, spin-polarised): 42 to 46 min each on 32 vCPUs (Intel Xeon).", "PBEsol+U single point (48 atoms, 4 k-points, spin-polarised): 5.1 min on 16 vCPUs (AMD EPYC).", "PBEsol+U single point (48 atoms, 4 k-points, spin-polarised): 72 s on 4 vCPUs (Intel Xeon).", "PBEsol+U search for the lowest filling of the orbitals (48 atoms, 4 k-points, spin-polarised, light settings): 9.0 min on 4 vCPUs (Intel Xeon).", "Together these used 49 vCPU-hours."]}}